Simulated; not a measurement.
{"formula": "Zr3SiC", "space_group": "Cmcm", "property": "orbital make-up of the electronic states", "method": {"name": "r²SCAN, with Löwdin's projections of the states", "program": "our DFT code", "known_error": "In our tests on 61 crystals, our DFT code and VASP agreed within 0.05 eV on a centre and 1 point on a share nine times in ten, but another choice of orbitals often changes a share by 10 to 60% of itself, and typically moves a centre by 0.1 eV, or by 0.3 for an early metal's d and 0.7 for a metal's p."}, "notes": ["Our DFT code projects the states on free atoms' orbitals, made orthogonal by Löwdin's method, and our own script averages over energy, so counts and shares are approximate.", "A shell's centre is the mean energy of the middle 80% of its filled states, over all its element's atoms, and its marks are the means around their 10% and 90% points. Its count includes its share of the bonds, so a formally empty shell has one too.", "Energies are from the Fermi level, and states are counted down to −17 eV. A shell may have gaps between its marks, so its centre is a mean and needn't be a level. Weight in a distant band can pull a mark far out, and the centre too.", "Densities of states are of both spins, and are converged to about 5%, except beside narrow peaks and in dips. Those at the Fermi level are averaged over about 0.1 eV, so beside a steep edge they take in its tail.", "The rest of the states lies in shells that aren't named, such as most elements' outer s, or in no orbital, as between the atoms. Most metals' empty p shells aren't projected on, so their neighbours' counts and shares take in part of that weight."], "structure": {"cell": {"a": 3.491, "b": 11.212, "c": 8.821}, "sites": [["Zr", "4c", 0, 0.0583, 0.25], ["Zr", "8f", 0, 0.3689, 0.0512], ["Si", "4c", 0, 0.7489, 0.25], ["C", "4a", 0, 0, 0]], "relaxed_in": "r²SCAN", "starting_structure": "a calculated one from the Alexandria database"}, "values": {"filled_shells": {"Zr 4d": {"electrons_per_atom": 3.0, "centre_eV": -2.03, "lower_mark_eV": null, "upper_mark_eV": -0.3}, "Si 3p": {"electrons_per_atom": 3.1, "centre_eV": -2.52, "lower_mark_eV": -4.2, "upper_mark_eV": -1.1}, "C 2p": {"electrons_per_atom": 3.3, "centre_eV": -2.94, "lower_mark_eV": -4.3, "upper_mark_eV": -1.8}}, "states_at_the_fermi_level_per_eV_per_atom": 0.52, "mean_states_per_eV_per_atom_in_ranges_from_the_fermi_level": {"−1.5 to 0 eV": 0.63, "−0.3 to 0 eV": 0.62, "0 to 0.3 eV": 0.51, "0 to 1.5 eV": 0.41}, "shares_at_the_fermi_level_percent": {"Zr 4d": 82, "Si 3p": 7, "C 2p": 3, "the rest": 7}, "states_at_the_fermi_level_per_eV_per_atom_of_its_element": {"Zr 4d": 0.71, "Si 3p": 0.18, "C 2p": 0.088}}, "ground_state": {"method": "r²SCAN", "program": "our DFT code", "energy_above_hull_meV_per_atom": 29, "magnetic_order": "none"}, "notes_on_the_results": {"notes": ["Part of Zr 4d lies far down, among the s bands, which pull its lower mark down to −6.2 eV, so that isn't given as a value.", "Within 1.5 eV of the Fermi level the density of states, per eV and atom and averaged over about 0.1 eV, is highest (0.94) at −0.85 eV. It stays above half of that from −1.08 to +0.38 eV. Within 1.5 eV of the Fermi level it is lowest (0.25) at +0.65 eV."]}, "run_times": {"this_property": ["Our DFT code, r²SCAN single point with density of states (10 atoms, 484 k-points, 3,200-point k-mesh for the density of states): 25 s on 16 vCPUs (AMD EPYC)."]}}